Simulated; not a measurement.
{"material": "amorphous SiO₂/largely crystalline HfO₂ with an oxide layer of V, at 10.9×10¹⁴ cations/cm²", "family": "thinner and thicker dipole layers between amorphous silica and largely crystalline hafnia", "design": {"dopant": "V", "codopant": null, "share": 50, "cations": 12}, "added_cations_1e14_per_cm2": {"V": 10.88}, "method": "Learned potentials made this structure. NEP89 quenched the two films, and PET-MAD relaxed them, and then, with every mass set to 25 u, melted the middle of the stack at 5000 K, held it at 3200 K for 4.5 ps, cooled it to 1400 K in 9 ps and then to 100 K, and relaxed it. r²SCAN in our DFT code at 500 eV (PAW, Γ point, dipole correction) then relaxed it for up to 12 steps, towards 0.12 eV/Å. Atoms tagged 0 stayed where the potentials put them, and those tagged 2 moved as one body. The undoped stacks' and crystalline oxides' values were calculated beforehand in our DFT code, with the same PAW files. A threshold shift is the vacuum step of a blank, which is the same stack with a layer of HfO₂, less this stack's. Each film's order is measured by the strongest Bragg peak of its outermost 12 cations, which is 1 in a perfect crystal. With only that many atoms, even a glass has a sizeable peak by chance. They are mostly atoms that are held during the melt, so either film can be less ordered nearer the layer. A cell counts only if a chain of bonds to oxygen joins the silica to the hafnia. By our own rule, a bond is within 1.25 times the sum of two covalent radii, or 3.1 Å for Ag, Cd, Hg, Tl, Pb, Bi and Po. This test wasn't applied to the blank's cells, or to those of the check against measurements. The blank's layer has as many cations as this one. What HSE06 adds to the blank is taken from a blank with eight.", "check_against_measurements": {"summary": "At these doses this method failed its check, on La, Al and Y. With 4 cations their shifts from the blank were 0.165 V off (root mean square), where predicting no shift gives 0.166, and with 12 they were 0.37 V off, against 0.29. From the stack with no layer, which wasn't the check's zero, they were 0.05 and 0.20 V off. At both doses the three came out in the measured order, and differences between them were 0.04 and 0.31 V off, against 0.26 and 0.47 for predicting none. The measured values were interpolated or scaled from other doses. The other elements, and the gap, thickness and energy, are unchecked.", "properties": {}}, "limits": "There is no silicon channel, gate metal or fixed charge, and the layer was put at the interface by hand. The potentials have no explicit long-range electrostatics. PET-MAD's energies favour large dipoles more than r²SCAN's do, so it probably exaggerates differences between layers. The slab's free faces can set its gap. The melt's height is fixed by an assumed volume for each oxide, which the added thickness mostly repeats.", "zero_of_the_shifts": "The blank only adds HfO₂ to HfO₂, which should shift nothing, yet its vacuum step lies 0.41 ± 0.05 V from that of the stack with no layer, for an unknown cause. So the zero of these shifts is unsure by about that much, and those from the blank were mostly more negative than the measured ones.", "cells": 111, "threshold_shift_V": {"mean": -0.652, "standard_error": 0.079}, "added_thickness_angstrom": {"mean": 5.442, "standard_error": 0.031}, "slab_gap_r2SCAN_plus_HSE06_opening_eV": {"mean": 2.729, "standard_error": 0.058}, "energy_per_cation_from_crystalline_oxide_eV": {"mean": -0.039, "standard_error": 0.02}, "single_cells_shifts_V": [-0.41, -0.84, -0.54, 0.85, -0.9, -1.23, -0.59, -1.83, -0.12, 0.55, 0.54, -0.51, -1.87, -1.2, -0.95, -1.03, -0.63, -0.4, -0.5, -1.2, -0.34, -0.9, -0.48, -1.19, -1.44, -0.05, -1.6, -0.59, 0.77, -0.09, -1.01, -1.36, -1.21, -0.49, -0.6, -0.29, -0.36, -0.0, -1.81, -0.72, -1.16, -1.86, 0.53, 0.71, -1.32, -0.89, 0.29, 0.64, -1.42, -0.8, -0.28, -0.62, 0.15, -0.72, -1.09, -1.55, -1.06, -0.58, -0.59, 0.88, 1.77, 0.66, -2.45, -0.52, -0.72, -1.1, -0.1, -0.29, -0.77, 0.23, 0.12, -0.34, 0.5, -1.22, -0.89, -0.93, -0.47, -0.16, -1.29, -1.11, -0.75, -1.91, -0.52, -1.41, -1.62, 0.51, -0.33, -1.05, -0.6, 0.35, -3.63, -1.4, -0.48, -0.59, -0.19, 0.86, -1.35, -1.94, 0.72, -1.04, -0.82, -0.52, -1.09, -2.97, -0.95, -0.15, -0.73, -1.46, 0.11, -0.23, -0.75], "report": "Means over 111 cells, each ± its standard error. Learned potentials melted, quenched and relaxed them, and r²SCAN relaxed their middles further.\nLeft out: 9 because the gap was under 0.2 eV; 7 because no chain of bonds joined the silica to the hafnia; 1 because two atoms came too close in each of three melts.\nThreshold shift from the blank: −0.65 ± 0.08 V. Single cells scatter by 0.83 V, with quartiles of −1.14, −0.62 and −0.21 V.\nThat is a dipole of −0.16 ± 0.02 D for each added cation, counted positive where the hafnia's side is positive.\nFrom the stack with no layer, the shift would be −0.26 ± 0.08 V. At this dose that zero came nearer the measurements, on the three elements that were compared.\nFormal ionic charges on the same atoms, with no electronic screening, would give −3.17 ± 0.48 V from the blank.\nIn 4 of the cells, HSE06 at fixed atoms moves the shift by −0.08 ± 0.02 V. That isn't included.\nNo measured shift was compared for V.\nV: effective coordination number 3.8, with V–O bonds of 1.72 Å. Of its oxygens, 18% also bind Si and 47% Hf. Its depths have a standard deviation of 2.5 Å.\nAgainst the stack with no layer, Si–O–Si bridges change by +0.3 ± 0.2 a cell, and oxygens on just one Si by −0.4 ± 0.4. Against the blank, whose HfO₂ itself opens about two bridges, they change by +2.6 ± 0.2 and −5.1 ± 0.4.\nIn 27 of the 111 cells in the mean, cutting 3 bonds or fewer would part the two films. The other 84 have a mean shift of −0.61 ± 0.08 V.\nThe outermost cations' strongest Bragg peak has a median of 1.00 in the hafnia and 0.58 in the silica.\nThickness added to the stack with no layer: +5.44 ± 0.03 Å. The melt was held 5.08 Å taller, by an assumed 46.7 Å³ for each added cation with its oxygen, so this thickness mostly repeats an input.\nGap of the whole slab: 2.73 ± 0.06 eV, against 5.12 in the blank. It is r²SCAN's mean of 1.62 eV, plus the 1.11 eV that HSE06 adds in 4 of the cells.\nIn r²SCAN the highest filled state lies 95% on O, with 54% in the two unmelted outer layers. In r²SCAN the lowest empty state lies 74% on V, 25% on O, with 0% in the two unmelted outer layers. A state's shares are as our DFT code divides it among the atoms, and another division would give other shares.\nEnergy to take in a cation from V₂O₅ (space group 59, relaxed in r²SCAN in VASP): −0.04 ± 0.02 eV. It includes what the fast quench leaves in the glass.\nThe blank's layer has as many cations as this one. What HSE06 adds to the blank is taken from a blank with eight.\nr²SCAN's root mean square force on the melted atoms was 0.25 eV/Å before it relaxed them. The largest force left in a cell has a median of 0.11 eV/Å, and is at most 1.95.", "run_times": ["melt and quench of 2 cells with the learned potential PET-MAD, 64 runs (186 atoms): 2,496 to 8,073 s each on 4 vCPUs (AMD EPYC, Intel Xeon).", "r²SCAN relaxation in our DFT code, 127 runs (186 atoms): 136 to 1,476 s each on 16 vCPUs (AMD EPYC, Intel Xeon).", "HSE06 single point in our DFT code, 4 runs (186 atoms): 783 to 1,793 s each on 16 vCPUs (AMD EPYC, Intel Xeon)."]}